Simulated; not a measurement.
{"formula": "TlH3Cl6", "space_group": "R3m", "property": "effective masses", "method": {"name": "r²SCAN+rVV10 without spin–orbit coupling or phonons, as the bare bands' conductivity masses, averaged over each edge's carriers at 300 K", "program": "The DFT code and BoltzTraP2 26.3.1", "known_error": "We have no test on bands as narrow as its holes', whose masses depend strongly on the functional, and whose real carriers often hop as small polarons, while in our tests the electrons' masses of 12 semiconductors were 8% off HSE06's."}, "notes": ["A carrier's mass is the harmonic mean over directions.", "The distance to the next band is the least at one k-point, among the states within 0.1 eV of the edge.", "Spin–orbit coupling splits a degenerate valence top, and can make the holes' density-of-states mass lighter.", "Values are capped at 50 mₑ. A heavier mass is only rough, and the interpolation's noise can make it far too light.", "Coordinates of k are in the reciprocal axes of the conventional cell.", "The remaining notes are on the crystal's structure and ground state.", "The gap of a halide in r²SCAN+rVV10 is typically 25 to 35% too narrow, by our tests."], "values": {"electron_mass_mₑ": 2.3, "electron_masses_by_direction_mₑ": {"in the ab plane": "over 50", "along c": 0.75}, "electron_density_of_states_mass_mₑ": 7.2, "effective_density_of_conduction_states_at_300_K_per_cm3": 4.9e+20, "conduction_bottom_at": "zone-boundary point k = (0.5, 0, 0.5)", "distance_to_the_next_conduction_band_eV": "over 5", "hole_mass_mₑ": 5.1, "hole_masses_by_direction_mₑ": {"in the ab plane": 5.5, "along c": 4.4}, "hole_density_of_states_mass_mₑ": 8.3, "effective_density_of_valence_states_at_300_K_per_cm3": 6e+20, "valence_top_at": "Γ", "distance_to_the_next_valence_band_eV": 0.0}, "structure": {"cell": {"a": 15.97, "c": 3.551}, "sites": [["Tl", "3a", 0, 0, 0], ["H", "9b", 0.1682, 0.8318, 0.4777], ["Cl", "9b", 0.0704, 0.9296, 0.4992], ["Cl", "9b", 0.1958, 0.8042, 0.7696]], "relaxed_in": "r²SCAN+rVV10", "starting_structure": "a calculated one from the Alexandria database"}, "ground_state": {"method": "r²SCAN+rVV10", "program": "dft", "energy_above_hull_meV_per_atom": 81, "magnetic_order": "none"}, "notes_on_the_results": {"notes": ["Electrons, whose edge lies at the zone-boundary point k = (0.5, 0, 0.5): 810 mₑ in the ab plane and 0.75 along c, with a harmonic mean of 2.25. Their density-of-states mass, with all bands and valleys, is 7.21 mₑ. At the edge's own wavevector, the next band lies 5.12 eV higher. Among the states within 0.1 eV of the edge, that vertical distance falls to about 5.06 eV.", "Two bands meet at the valence top, to within 5 meV."]}, "run_times": {"this_property": ["r²SCAN+rVV10 single point with band energies, 2 runs (10 atoms, 63 k-points): 9 s (bands at 2 k-points) and 23 s (bands at 38 k-points) on 4 vCPUs (Intel Xeon).", "r²SCAN+rVV10 single point with band energies, 4 runs (10 atoms, 63 k-points): from 6 s to 17 s (both of those: bands at 320 k-points) on 16 vCPUs, summing to 50 s.", "BoltzTraP2, band interpolation and Boltzmann transport (10 atoms, 7 bands, 416 irreducible k-points): 5 s on 4 vCPUs (AMD EPYC).", "Together these used 16 vCPU-minutes."]}}